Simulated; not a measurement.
{"formula": "NiSO4·H2O", "space_group": "C2/c", "property": "a calculation that gave no result", "of": {"calculation": "magnetocrystalline anisotropy", "settings": {"functional": "r2SCAN", "self-consistent": false}}, "method": {"name": "magnetocrystalline anisotropy, for the crystal as relaxed in r²SCAN+U (U = 2.4 eV on Ni)", "program": "dft"}, "notes": ["The remaining notes are on the crystal's structure and ground state.", "In our tests on oxides of divalent Mn or Ni, the gap in r²SCAN with a U was mostly too narrow, by up to 1.8 eV.", "r²SCAN+U can choose the wrong magnetic order, or give one to a crystal that really has none."], "structure": {"cell": {"a": 6.762, "b": 7.693, "c": 7.409, "beta": 116.82}, "sites": [["Ni", "4c", 0.25, 0.25, 0], ["H", "8f", 0.0871, 0.0454, 0.7038], ["S", "4e", 0, 0.4107, 0.25], ["O", "4e", 0, 0.8793, 0.25], ["O", "8f", 0.0162, 0.302, 0.0943], ["O", "8f", 0.2009, 0.4767, 0.8425]], "relaxed_in": "r²SCAN+U (U = 2.4 eV on Ni)", "starting_structure": "a measured one from the Crystallography Open Database"}, "ground_state": {"method": "r²SCAN+U", "program": "dft", "energy_above_hull_meV_per_atom": 0, "magnetic_order": "antiferromagnetic"}, "notes_on_the_results": {"notes": ["The anisotropy is not settled, since the spins' response to spin–orbit coupling comes out unstable. An unstable response may be the method's fault, or the calculated collinear order may be no minimum."]}, "run_times": {"this_calculation": ["r²SCAN single point with force-theorem magnetic anisotropy, stopped by an error, 3 runs (36 atoms, 36 k-points, spin-polarised): 38 to 75 s each on 16 vCPUs (AMD EPYC), summing to 2.8 min."]}}